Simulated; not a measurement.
{"formula": "Ni5PdZn6", "space_group": "Cmmm", "property": "orbital make-up of the electronic states", "method": {"name": "r²SCAN, with Löwdin's projections of the states", "program": "our DFT code", "known_error": "In our tests on 61 crystals, our DFT code and VASP agreed within 0.05 eV on a centre and 1 point on a share nine times in ten, but another choice of orbitals often changes a share by 10 to 60% of itself, and typically moves a centre by 0.1 eV, or by 0.3 for an early metal's d and 0.7 for a metal's p."}, "notes": ["Our DFT code projects the states on free atoms' orbitals, made orthogonal by Löwdin's method, and our own script averages over energy, so counts and shares are approximate.", "A shell's centre is the mean energy of the middle 80% of its filled states, over all its element's atoms, and its marks are the means around their 10% and 90% points. Its count includes its share of the bonds, so a formally empty shell has one too.", "In our tests against measurement (in arXiv:1505.05245 and arXiv:2007.11150), r²SCAN put the d states of Zn and Cd 1.6 to 3.2 eV too high.", "Energies are from the Fermi level, and states are counted down to −12 eV, or −17 for Zn 3d. A shell may have gaps between its marks, so its centre is a mean and needn't be a level. Weight in a distant band can pull a mark far out, and the centre too.", "Densities of states are of both spins, and are converged to about 5%, except beside narrow peaks and in dips. Those at the Fermi level are averaged over about 0.1 eV, so beside a steep edge they take in its tail."], "caution": "Some of these results are doubtful; see the notes after them.", "values": {"filled_shells": {"Ni 3d": {"electrons_per_atom": 9.1, "centre_eV": -1.72, "lower_mark_eV": -3.3, "upper_mark_eV": -0.9}, "Pd 4d": {"electrons_per_atom": 9.6, "centre_eV": -3.62, "lower_mark_eV": -6.0, "upper_mark_eV": -1.7}, "Zn 3d": {"electrons_per_atom": 10.0, "centre_eV": -7.44, "lower_mark_eV": -7.9, "upper_mark_eV": -6.7}}, "states_at_the_fermi_level_per_eV_per_atom": 0.26, "mean_states_per_eV_per_atom_in_ranges_from_the_fermi_level": {"−1.5 to 0 eV": 1.33, "−0.3 to 0 eV": 0.28, "0 to 0.3 eV": 0.28, "0 to 1.5 eV": 0.34}, "shares_at_the_fermi_level_percent": {"Ni 3d": 49, "Pd 4d": 3, "Zn 3d": 2, "the rest": 46}, "states_at_the_fermi_level_per_eV_per_atom_of_its_element": {"Ni 3d": 0.3, "Pd 4d": 0.1, "Zn 3d": 0.009}}, "structure": {"cell": {"a": 3.848, "b": 11.57, "c": 6.463}, "sites": [["Ni", "2a", 0, 0, 0], ["Ni", "4i", 0, 0.3337, 0], ["Ni", "4j", 0, 0.3298, 0.5], ["Pd", "2d", 0, 0, 0.5], ["Zn", "4l", 0, 0.5, 0.2401], ["Zn", "8n", 0, 0.1696, 0.2445]], "relaxed_in": "r²SCAN", "starting_structure": "a calculated one from the Alexandria database"}, "ground_state": {"method": "r²SCAN", "program": "our DFT code", "energy_above_hull_meV_per_atom": 17, "magnetic_order": "none"}, "notes_on_the_results": {"notes": ["Within 1.5 eV of the Fermi level the density of states, per eV and atom and averaged over about 0.1 eV, is highest (3.24) at −1.15 eV. It stays above half of that from −1.58 to −0.93 eV, which reaches beyond those 1.5 eV. Within 1.5 eV of the Fermi level it is lowest (0.25) at the upper end of that range.", "The rest of the states lies in shells that aren't named, such as most elements' outer s, or in no orbital, as between the atoms. At the Fermi level it is so large that the named shells are a poor description. Most metals' empty p shells aren't projected on, so their neighbours' counts and shares take in part of that weight."]}, "run_times": {"this_property": ["Our DFT code, r²SCAN single point with density of states (12 atoms, 600 k-points, 3,240-point k-mesh for the density of states): 58 s on 16 vCPUs (AMD EPYC)."]}}